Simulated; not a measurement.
{"material": "amorphous SiO₂/largely crystalline HfO₂ with an oxide layer of Sr, at 3.6×10¹⁴ cations/cm²", "family": "thinner and thicker dipole layers between amorphous silica and largely crystalline hafnia", "design": {"dopant": "Sr", "codopant": null, "share": 50, "cations": 4}, "added_cations_1e14_per_cm2": {"Sr": 3.63}, "method": "Learned potentials made this structure. NEP89 quenched the two films, and PET-MAD relaxed them, and then, with every mass set to 25 u, melted the middle of the stack at 5000 K, held it at 3200 K for 4.5 ps, cooled it to 1400 K in 9 ps and then to 100 K, and relaxed it. r²SCAN at 500 eV (PAW, Γ point, dipole correction) then relaxed it for up to 12 steps, towards 0.12 eV/Å. Atoms tagged 0 stayed where the potentials put them, and those tagged 2 moved as one body. The undoped stacks' and crystalline oxides' values were calculated beforehand in the DFT code, with the same PAW files. A threshold shift is the vacuum step of a blank, which is the same stack with a layer of HfO₂, less this stack's. The blank's layer has as many cations as this one. What HSE06 adds to the blank is taken from a blank with eight. No cell was tested for whether bonds still join the silica to the hafnia.", "check_against_measurements": "At this dose the method failed its check. With La, Al and Y, mean shifts from the blank were 0.165 V off, where predicting no shift gives 0.166, though the three came out in the measured order. From the stack with no layer, which wasn't the check's zero, they were 0.05 V off. The measured values were interpolated or scaled from other doses, and the other elements and quantities are unchecked at this one. Measured with Sr alone, in other stacks: the most negative of five caps of unknown dose (Kirsch et al., Applied Physics Letters, 2008), whose shifts were 0.25 to 0.6 V in size (Sivasubramani et al., VLSI Symposium 2007).", "limits": "There is no silicon channel, gate metal or fixed charge, and the layer was put at the interface by hand. The potentials have no explicit long-range electrostatics. PET-MAD's energies favour large dipoles more than r²SCAN's do, so it probably exaggerates differences between layers. The slab's free faces can set its gap. The melt's height is fixed by an assumed volume for each oxide, which the added thickness mostly repeats.", "note": "This is one small glass. Its step scatters from glass to glass by 0.6 to 1.2 V, depending on the layer, so only the mean of many is a prediction. A state's shares are as the DFT code divides it among the atoms, and another division would give other shares.", "zero_of_the_shifts": "The blank only adds HfO₂ to HfO₂, which should shift nothing, yet its vacuum step lies 0.21 ± 0.05 V from that of the stack with no layer, for an unknown cause. So the zero of these shifts is unsure by about that much, and those from the blank were mostly more negative than the measured ones.", "threshold_shift_of_all_cells_V": {"mean": -0.639, "standard_error": 0.076, "cells": 128, "mean_from_the_stack_with_no_layer": -0.425}, "r2SCAN": {"vacuum_step_hafnia_less_silica_eV": -0.145, "slab_gap_eV": 3.949, "highest_filled_state_shares": {"O": 0.94, "Si": 0.01, "Hf": 0.03, "Sr": 0.02}, "lowest_empty_state_shares": {"O": 0.62, "Si": 0.32, "Hf": 0.01, "Sr": 0.05}, "threshold_shift_V": -1.043, "largest_force_left_eV_per_angstrom": 0.115, "dopants": {"Sr": {"effective_coordination_number": 4.37, "oxygen_bond_angstrom": 2.483, "share_of_its_oxygens_on_Si": 0.67, "share_of_its_oxygens_on_Hf": 0.56}}, "Si_O_Si_bridges": 43, "oxygens_on_one_Si": 9, "O_O_bonds": 0}, "structure_from_the_learned_potentials": {"cell_angstrom": [10.5, 10.5, 28.0], "elements": "O O O O O O Si O O O O O Si Si O O Si O O Si O O Si Si O O O Si O Si Si O O O O O Si O O O Si O O Si Si Si O Si Si Si Si Si O O Si Si O O O O O Si O O Si O O O O O O O Hf O Hf Hf O Hf Hf Hf O Hf O O O O O O O Hf Hf O Hf Hf O O O O Hf O O O Hf O O O O Hf O O O O O Hf O O O Hf Hf Hf O Hf O O O Hf Hf O O O O O O O O O O Hf Hf O O O Hf O O Sr O O Sr Sr O Sr", "tags": "11011101000011110100001111110101011001101010001011111001111110011000000121112121222212212121211121221121211211122111211112222122112212222121112211111111", "positions_angstrom": [[1.934, 3.932, 11.747], [8.646, 0.509, 14.968], [5.738, 10.232, 6.381], [4.972, 5.555, 15.228], [6.193, 4.218, 13.337], [4.76, 1.714, 10.625], [6.43, 6.566, 7.609], [3.311, 7.047, 16.977], [1.25, 0.537, 7.494], [0.655, 1.933, 5.373], [3.642, 8.702, 6.819], [6.142, 5.999, 9.131], [7.736, 4.75, 12.955], [4.911, 6.473, 10.063], [10.064, 1.164, 9.09], [5.871, 9.431, 12.933], [0.728, 7.141, 8.01], [1.887, 2.098, 9.821], [9.621, 7.134, 5.463], [8.644, 1.46, 8.348], [10.139, 5.967, 7.767], [3.02, 0.403, 5.701], [4.759, 4.433, 14.07], [8.668, 7.748, 12.502], [7.761, 8.52, 11.399], [5.605, 9.682, 10.164], [10.134, 7.499, 11.895], [2.883, 5.231, 11.742], [0.461, 9.756, 5.268], [6.138, 8.822, 11.493], [0.999, 1.764, 8.53], [3.966, 5.246, 10.552], [2.16, 6.698, 7.358], [0.966, 7.494, 9.597], [7.884, 4.323, 11.388], [4.944, 6.432, 6.894], [1.363, 0.512, 5.877], [7.951, 2.559, 9.329], [8.844, 8.596, 13.926], [7.773, 0.113, 8.122], [4.814, 0.507, 9.704], [8.379, 9.39, 5.951], [8.749, 4.13, 13.983], [7.14, 9.61, 7.008], [4.124, 10.233, 6.758], [3.674, 7.267, 7.53], [3.06, 0.388, 13.269], [10.28, 2.947, 6.358], [1.06, 7.785, 11.177], [9.694, 9.789, 14.754], [1.563, 0.041, 12.72], [8.504, 2.879, 10.869], [8.2, 1.685, 11.84], [0.056, 8.493, 7.414], [9.87, 8.713, 5.962], [3.493, 1.386, 14.569], [1.606, 9.282, 11.628], [2.082, 6.672, 11.837], [7.822, 6.439, 13.014], [10.27, 6.842, 17.161], [10.134, 3.259, 10.796], [9.252, 5.818, 6.411], [8.962, 2.128, 6.896], [5.384, 7.363, 11.326], [1.083, 2.685, 11.127], [9.746, 4.379, 5.767], [3.961, 7.389, 9.125], [6.796, 8.162, 7.672], [7.65, 5.815, 6.816], [4.055, 0.388, 8.252], [0.745, 3.134, 7.674], [0.564, 9.974, 13.879], [5.124, 6.661, 21.202], [8.608, 1.637, 18.997], [5.122, 0.446, 17.318], [8.593, 5.566, 17.53], [5.124, 2.777, 22.675], [6.837, 8.324, 18.55], [3.374, 4.073, 22.305], [1.776, 0.621, 17.244], [1.624, 2.778, 22.677], [6.875, 9.324, 22.303], [10.374, 0.294, 20.917], [6.874, 2.823, 20.721], [4.805, 0.691, 15.215], [5.126, 8.029, 22.673], [5.124, 10.469, 22.727], [10.366, 1.566, 17.077], [3.372, 2.822, 20.72], [1.553, 5.604, 17.268], [3.374, 9.324, 22.303], [6.893, 4.463, 17.102], [6.872, 4.073, 22.305], [10.328, 2.983, 18.606], [6.882, 1.679, 17.049], [1.52, 4.167, 18.792], [3.374, 0.295, 20.913], [2.041, 1.485, 15.3], [8.622, 6.659, 21.203], [10.378, 8.074, 20.716], [5.103, 9.435, 18.753], [8.659, 9.44, 18.597], [10.374, 9.321, 22.304], [1.606, 1.662, 19.035], [3.375, 5.546, 20.916], [10.086, 9.481, 16.309], [5.231, 1.646, 19.075], [1.624, 6.659, 21.201], [3.476, 1.762, 17.312], [1.506, 5.468, 15.302], [6.927, 6.963, 17.024], [8.624, 8.028, 22.674], [8.624, 10.47, 22.732], [6.866, 3.02, 18.612], [4.083, 2.929, 14.204], [3.38, 4.531, 17.178], [10.375, 2.821, 20.723], [8.541, 0.445, 17.183], [10.341, 8.242, 18.566], [3.362, 3.175, 18.683], [1.429, 9.478, 18.49], [5.125, 1.41, 21.202], [3.375, 8.072, 20.718], [1.624, 5.219, 22.728], [5.124, 5.219, 22.73], [5.12, 5.584, 17.366], [1.624, 1.409, 21.204], [8.625, 2.779, 22.678], [6.797, 9.644, 16.854], [5.158, 4.192, 18.897], [8.62, 5.219, 22.731], [6.873, 5.545, 20.915], [1.629, 6.969, 19.031], [6.878, 8.074, 20.717], [1.624, 8.028, 22.672], [6.876, 0.297, 20.915], [1.625, 10.469, 22.73], [3.299, 8.35, 18.504], [10.373, 4.073, 22.307], [3.353, 9.759, 16.954], [5.115, 6.926, 18.976], [8.619, 4.183, 18.982], [8.626, 1.411, 21.206], [10.372, 5.546, 20.917], [0.977, 1.469, 12.206], [2.792, 7.158, 14.571], [10.193, 4.313, 17.004], [8.554, 6.913, 19.088], [6.687, 1.368, 13.508], [0.29, 3.364, 14.795], [3.703, 5.274, 13.13], [6.541, 8.142, 14.922]]}, "structure_after_r2SCAN": {"cell_angstrom": [10.5, 10.5, 28.0], "elements": "O O O O O O Si O O O O O Si Si O O Si O O Si O O Si Si O O O Si O Si Si O O O O O Si O O O Si O O Si Si Si O Si Si Si Si Si O O Si Si O O O O O Si O O Si O O O O O O O Hf O Hf Hf O Hf Hf Hf O Hf O O O O O O O Hf Hf O Hf Hf O O O O Hf O O O Hf O O O O Hf O O O O O Hf O O O Hf Hf Hf O Hf O O O Hf Hf O O O O O O O O O O Hf Hf O O O Hf O O Sr O O Sr Sr O Sr", "tags": "11011101000011110100001111110101011001101010001011111001111110011000000121112121222212212121211121221121211211122111211112222122112212222121112211111111", "positions_angstrom": [[1.871, 3.878, 11.694], [8.528, 0.304, 14.887], [5.738, 10.232, 6.381], [4.832, 5.372, 15.163], [6.071, 4.079, 13.254], [4.717, 1.651, 10.66], [6.43, 6.566, 7.609], [3.131, 6.763, 16.898], [1.25, 0.537, 7.494], [0.655, 1.933, 5.373], [3.642, 8.702, 6.819], [6.142, 5.999, 9.131], [7.607, 4.634, 12.918], [4.883, 6.438, 10.052], [10.062, 1.16, 9.075], [5.887, 9.378, 12.898], [0.728, 7.141, 8.01], [1.87, 2.066, 9.827], [9.621, 7.134, 5.463], [8.644, 1.46, 8.348], [10.139, 5.967, 7.767], [3.02, 0.403, 5.701], [4.639, 4.276, 13.99], [8.59, 7.596, 12.442], [7.722, 8.395, 11.326], [5.588, 9.626, 10.138], [10.062, 7.331, 11.847], [2.829, 5.162, 11.67], [0.461, 9.756, 5.268], [6.118, 8.76, 11.463], [0.999, 1.764, 8.53], [3.916, 5.201, 10.477], [2.16, 6.698, 7.358], [0.937, 7.445, 9.584], [7.811, 4.249, 11.354], [4.944, 6.432, 6.894], [1.363, 0.512, 5.877], [7.921, 2.53, 9.32], [8.769, 8.402, 13.873], [7.773, 0.113, 8.122], [4.785, 0.459, 9.722], [8.379, 9.39, 5.951], [8.592, 4.02, 13.974], [7.14, 9.61, 7.008], [4.124, 10.233, 6.758], [3.674, 7.267, 7.53], [2.966, 0.263, 13.159], [10.28, 2.947, 6.358], [0.984, 7.693, 11.162], [9.597, 9.611, 14.673], [1.458, -0.057, 12.656], [8.444, 2.812, 10.871], [8.115, 1.619, 11.832], [0.056, 8.493, 7.414], [9.87, 8.713, 5.962], [3.36, 1.238, 14.48], [1.493, 9.204, 11.551], [2.028, 6.597, 11.801], [7.697, 6.317, 12.953], [10.078, 6.594, 17.031], [10.07, 3.198, 10.801], [9.252, 5.818, 6.411], [8.962, 2.128, 6.896], [5.324, 7.312, 11.332], [1.021, 2.622, 11.117], [9.746, 4.379, 5.767], [3.961, 7.389, 9.125], [6.796, 8.162, 7.672], [7.65, 5.815, 6.816], [4.055, 0.388, 8.252], [0.745, 3.134, 7.674], [0.44, 9.848, 13.776], [4.926, 6.374, 21.078], [8.419, 1.36, 18.872], [4.936, 0.179, 17.204], [8.408, 5.296, 17.409], [4.925, 2.49, 22.552], [6.661, 8.055, 18.437], [3.175, 3.786, 22.182], [1.574, 0.335, 17.124], [1.426, 2.491, 22.554], [6.676, 9.037, 22.179], [10.176, 0.007, 20.793], [6.675, 2.536, 20.597], [4.656, 0.529, 15.124], [4.928, 7.742, 22.549], [4.925, 10.182, 22.604], [10.189, 1.329, 16.949], [3.173, 2.535, 20.597], [1.367, 5.326, 17.176], [3.175, 9.036, 22.179], [6.703, 4.191, 16.987], [6.673, 3.786, 22.181], [10.148, 2.717, 18.495], [6.709, 1.422, 16.916], [1.34, 3.888, 18.69], [3.175, 0.008, 20.79], [1.898, 1.299, 15.186], [8.423, 6.372, 21.079], [10.179, 7.787, 20.593], [4.913, 9.157, 18.619], [8.493, 9.165, 18.455], [10.176, 9.034, 22.18], [1.402, 1.375, 18.913], [3.176, 5.259, 20.792], [10.029, 9.276, 16.202], [5.054, 1.366, 18.946], [1.425, 6.372, 21.077], [3.276, 1.461, 17.221], [1.354, 5.221, 15.202], [6.744, 6.703, 16.914], [8.426, 7.741, 22.55], [8.425, 10.183, 22.608], [6.677, 2.752, 18.491], [3.954, 2.784, 14.119], [3.199, 4.246, 17.064], [10.176, 2.534, 20.599], [8.363, 0.2, 17.089], [10.165, 7.966, 18.461], [3.175, 2.889, 18.569], [1.263, 9.201, 18.389], [4.926, 1.123, 21.079], [3.176, 7.786, 20.595], [1.425, 4.932, 22.604], [4.925, 4.932, 22.606], [4.932, 5.315, 17.289], [1.425, 1.122, 21.081], [8.427, 2.492, 22.554], [6.629, 9.386, 16.738], [4.969, 3.912, 18.792], [8.422, 4.932, 22.608], [6.674, 5.258, 20.792], [1.434, 6.687, 18.908], [6.679, 7.787, 20.594], [1.425, 7.741, 22.548], [6.678, 0.01, 20.791], [1.426, 10.182, 22.607], [3.111, 8.086, 18.397], [10.174, 3.786, 22.183], [3.165, 9.472, 16.797], [4.935, 6.654, 18.872], [8.43, 3.91, 18.854], [8.427, 1.124, 21.082], [10.173, 5.259, 20.794], [0.884, 1.392, 12.17], [2.632, 6.949, 14.551], [10.031, 4.064, 16.907], [8.369, 6.641, 18.962], [6.615, 1.263, 13.561], [0.119, 3.127, 14.723], [3.64, 5.173, 13.052], [6.411, 7.895, 14.824]]}, "run_times": ["melt and quench of 2 cells with the learned potential PET-MAD, 64 runs (152 atoms): 2,214 to 6,472 s each on 4 vCPUs (AMD EPYC, Intel Xeon).", "r²SCAN relaxation, 128 runs (152 atoms): 79 to 532 s each on 16 vCPUs (AMD EPYC, Intel Xeon).", "HSE06 single point, 4 runs (152 atoms): 392 to 471 s each on 16 vCPUs (AMD EPYC)."]}